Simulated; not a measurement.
{"formula": "LiPr2(CN2)2F3", "space_group": "C2/c", "property": "vacancy", "of": {"defect": "Pr vacancy", "charge": 0}, "method": {"name": "r²SCAN supercell, relaxed in a fixed cell", "program": "our DFT code", "known_error": "In 25 pure metals the vacancy's energy was 0.3 eV from the measured one on average and up to 1.1 eV off, and five vacancies other than O's in compounds with a gap were 0.2 to 1.1 eV too low; no alloy or metallic compound was checked, and of magnetic compounds only two oxides, whose O vacancies were 0.3 and 0.9 eV too high."}, "notes": ["It is in a supercell of 96 atoms that repeats every 10.8 Å.", "The 4f electrons of Pr are held in the core, so a vacancy's electrons or holes can't change their number here. If they do in the real crystal, the vacancy takes less energy.", "In the compound the chemical potential of Pr is at most its element's, and wherever it is lower, the vacancy costs less by as much.", "Only the neutral defect was calculated, though in a crystal with a gap a charged one may cost less.", "The remaining notes are on the crystal's structure and ground state.", "Pr is calculated as trivalent, with its 4f electrons held in the core, so their moment and levels are left out. Its PAW file is pslibrary's, regenerated with an added f projector that was set by agreement with VASP.", "Pr's filled 4f level can really lie above the anions' bands, and narrow the gap greatly.", "The gap in r²SCAN is usually too narrow, unless a real 4f level lies inside it."], "caution": "Some of these results are doubtful; see the notes after them.", "values": {"formation_energy_with_its_atom_put_in_its_element_eV": 12.11, "the_same_with_no_atom_moved_eV": 14.43, "element_as": "double hcp Pr (space group P6_3/mmc)", "change_of_net_moment_without_4f_moments_muB": 1.0}, "structure": {"cell": {"a": 11.631, "b": 6.591, "c": 8.531, "beta": 115.26}, "sites": [["Li", "4e", 0, 0.0947, 0.25], ["Pr", "8f", 0.2133, 0.4953, 0.3322], ["C", "8f", 0.0241, 0.2504, 0.9528], ["N", "8f", 0.086, 0.2017, 0.6331], ["N", "8f", 0.1364, 0.2997, 0.0362], ["F", "4e", 0, 0.3929, 0.25], ["F", "8f", 0.1862, 0.1227, 0.3654]], "relaxed_in": "r²SCAN", "starting_structure": "a calculated one from the Materials Project"}, "ground_state": {"method": "r²SCAN", "program": "our DFT code", "energy_above_hull_meV_per_atom": 0, "magnetic_order_without_4f_moments": "none"}, "notes_on_the_results": {"notes": ["Relaxing moves the nearest atoms: 4 F by 0.10 to 0.48 Å outwards; 5 N by between 2.15 Å inwards and 0.52 Å outwards. The distances that shorten by 0.4 Å or more, to under 3.6 Å, are 1 N–N from 3.26 to 1.09 Å, 1 Li–N from 3.06 to 2.51 Å, 1 Li–N from 4.68 to 3.31 Å, 1 F–N from 2.83 to 2.41 Å, 1 C–N from 3.29 to 2.85 Å, 1 C–C from 3.50 to 3.06 Å and 10 more, which may include new bonds.", "The crystal's gap in r²SCAN is 4.14 eV, and the vacancy leaves 1.0 empty states about 0.2 eV above the valence band. Further empty levels lie down to about 0.2 eV under the conduction band.", "Many real oxides, nitrides and halides trap a hole on one or two anions beside a cation's vacancy, and a functional without exact exchange tends to spread it. So such a vacancy's empty levels may lie much deeper in the gap, and nothing here shows that it is a shallow acceptor.", "A learned potential (PET-OMat) gave DFT its first guess. It also pushed the atoms around this vacancy to look for other minima, and the lowest that it reached in that way led DFT to the form that counts. Such a search can miss a still lower one. Eight further starting structures for DFT had a new bond between two of the vacancy's anions, or one anion moved into the empty site. Those gave no clearly lower form. The potential also relaxed nearby atoms of other elements into the empty site. Only its lowest result was a further starting structure for DFT, with one Li moved in from 3.5 Å away. That gave no clearly lower form. No run began with a new bond between the anions around the site that the Li left, which might lower the form with the moved Li. Also relaxed: the same site from a starting structure with another element's atom in the empty site, 0.09 eV higher (its largest move is Li's 2.72 Å and its shortest new contact is F–Li at 2.01 Å); the same site from its first guess, 0.64 eV higher (its largest move is N's 0.51 Å and its shortest new contact is Li–N at 2.58 Å); the same site from a starting structure with an anion in the empty site, 1.13 eV higher (its largest move is N's 2.40 Å, its shortest new contact is N–N at 1.41 Å and its highest filled level lies about 0.3 eV above the valence band); the same site from a starting structure with an anion in the empty site, 1.44 eV higher; the same site from a starting structure with bonded anions, 2.54 eV higher."]}, "run_times": {"this_property": ["The learned potential PET-OMat, relaxations of a supercell with a vacancy (95 atoms, 1 defect position): 2.3 min on 16 vCPUs (Intel Xeon).", "Our DFT code, r²SCAN relaxation in a fixed cell, 23 runs (9 k-points): from 46 s (95 atoms, 6 steps) to 3.1 min (95 atoms, spin-polarised, 12 steps) on 16 vCPUs (AMD EPYC), summing to 38 min.", "Our DFT code, r²SCAN single point, 34 runs (95 atoms, spin-polarised): from 36 s to 1.8 min (both of those: 9 k-points) on 16 vCPUs, summing to 32 min.", "Our DFT code, r²SCAN single point, 2 runs (24 atoms): 12 s (36 k-points) and 14 s (48 k-points) on 4 vCPUs (Intel Xeon).", "Our DFT code, r²SCAN relaxation in a fixed cell, 2 runs (95 atoms, 9 k-points): 2.7 min (spin-polarised, 7 steps) and 3.3 min (6 steps) on 16 vCPUs (Intel Xeon).", "Our DFT code, r²SCAN single point, 7 runs (95 atoms, spin-polarised): from 52 s (9 k-points) to 3.0 min (12 k-points) on 16 vCPUs, summing to 13 min.", "Together these used 25 vCPU-hours.", "Its runs, timed or not, include those on the perfect crystal, but not any shared ones behind its element's energy.", "Besides those, the learned potential PET-OMat, relaxations with an atom of another element moved into the empty site: 17 min on 16 vCPUs (AMD EPYC), for 64 vacancies at once."]}}